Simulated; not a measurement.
{"formula": "KCeZnTe3", "space_group": "Cmcm", "property": "Bader charges", "method": {"name": "r²SCAN+rVV10, with Bader's analysis of the density", "program": "our DFT code", "known_error": "In our tests on over 100 crystals, our DFT code's and VASP's mean charges of an element differed by 0.01 e in the median, and by about 0.3 e at most, in perchlorates, where our DFT code's match a calculation with all the electrons."}, "notes": ["A Bader charge is not an oxidation state: in a salt it's usually smaller, and in an alloy it also counts how the atoms share the space.", "Our own script averages the atoms' charges, and gives any maximum of the density on a bond between two like atoms of a non-metal or metalloid to those atoms.", "The values leave out spin–orbit coupling.", "The remaining notes are on the crystal's structure and ground state.", "r²SCAN leaves the 4f electron of trivalent Ce at the Fermi level, which can make an insulator a metal. A partly filled 4f shell has several states in r²SCAN, and a calculation can end in one that is up to 0.1 eV per atom above the lowest.", "r²SCAN+rVV10 can choose the wrong magnetic order, or give one to a crystal that really has none."], "caution": "The crystal's structure or ground state is in some doubt; see the notes after the results.", "structure": {"cell": {"a": 4.48, "b": 15.273, "c": 11.999}, "sites": [["K", "4c", 0, 0.251, 0.25], ["Ce", "4a", 0, 0, 0], ["Zn", "4c", 0, 0.5383, 0.25], ["Te", "4c", 0, 0.9307, 0.25], ["Te", "8f", 0, 0.363, 0.5698]], "relaxed_in": "r²SCAN+rVV10", "starting_structure": "a calculated one from the Open Quantum Materials Database"}, "values": {"mean_charges_e": {"K": 0.82, "Ce": 1.7, "Zn": 0.5, "Te": -1.01}, "mean_basin_volumes_Å3": {"K": 22.7, "Ce": 22.3, "Zn": 16.9, "Te": 47.8}}, "ground_state": {"method": "r²SCAN+rVV10", "program": "our DFT code", "energy_above_hull_meV_per_atom": 20, "magnetic_order": "antiferromagnetic", "kind_of_order_is_decided_in_this_method": false}, "notes_on_the_results": {"notes": ["The remaining notes are on the crystal's structure and ground state.", "The magnetic order is undecided, since the states that were compared may fill their orbitals differently.", "Beside the open 4f shell of trivalent Ce, the gap in r²SCAN+rVV10 usually opens at the 4f levels, and one of this size was typically a third of HSE06's in our tests."]}, "run_times": {"this_property": ["Our DFT code, r²SCAN+rVV10 single point with Bader charges (24 atoms, 48 k-points, spin-polarised): 5.9 min on 16 vCPUs (Intel Xeon)."]}}